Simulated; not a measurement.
{"formula": "C14H26CoO20S2", "space_group": "P-1", "property": "refractive index and optical absorption", "method": {"name": "r²SCAN+U+rVV10 by independent particles, moved to HSE06's gap, without excitons, local fields, phonons or spin–orbit coupling", "program": "dft", "known_error": "We have no test on magnets, and in our tests on 54 other crystals with direct gaps over 1.2 eV, it missed the refractive index measured below the gap by 3% on average."}, "notes": ["In a magnet one shift for all transitions is crude, and those within an ion's own shell, which colour many such crystals, are missing.", "The onsets share the error of HSE06's gap. In our tests on 44 magnetic insulators of 3d metals, HSE06 missed the measured gap, mostly an edge of absorption, by 0.7 eV on average, and was usually too wide.", "Coordinates of k are in the reciprocal axes of the conventional cell.", "The remaining notes are on the crystal's structure and ground state.", "In our tests on oxides, the gap in r²SCAN with a U missed measured ones by 0.5 eV on average, and was about as often too wide as too narrow.", "r²SCAN+U+rVV10 can choose the wrong magnetic order, or give one to a crystal that really has none."], "caution": "The crystal's structure or ground state is in some doubt; see the notes after the results.", "values": {"refractive_index_at_long_wavelengths": 1.68, "electronic_permittivity": 2.82, "refractive_index_at_589_nm": 1.72, "refractive_index_at_589_nm_by_polarisation": {"at 24° from b": 1.53, "at 11° from a": 1.77, "at 14° from c": 1.84}, "birefringence_at_long_wavelengths": 0.264, "birefringence_at_589_nm": 0.302, "abbe_number": 24, "onset_of_direct_absorption_at_1_per_μm_eV": 3.87, "onset_above_band_gap_eV": 0.28, "onset_of_direct_absorption_at_10_per_μm_eV": 4.22, "direct_absorption_at_589_nm_per_μm": 0, "efficiency_of_an_ideal_solar_cell_0.5_μm_thick_by_direct_absorption_percent": 0.1}, "structure": {"cell": {"a": 6.894, "b": 6.958, "c": 13.657, "alpha": 91.68, "beta": 90.24, "gamma": 119.58}, "sites": [["Co", "1a", 0, 0, 0], ["H", "2i", 0.0972, 0.7327, 0.3452], ["H", "2i", 0.1036, 0.1352, 0.818], ["H", "2i", 0.0896, 0.2156, 0.3865], ["H", "2i", 0.1227, 0.9171, 0.8258], ["H", "2i", 0.2041, 0.4431, 0.0734], ["H", "2i", 0.1425, 0.6621, 0.5794], ["H", "2i", 0.1917, 0.4315, 0.9607], ["H", "2i", 0.2919, 0.1716, 0.6186], ["H", "2i", 0.3038, 0.8918, 0.081], ["H", "2i", 0.3361, 0.3276, 0.2437], ["H", "2i", 0.3699, 0.7237, 0.2043], ["H", "2i", 0.4126, 0.1493, 0.0883], ["H", "2i", 0.5412, 0.779, 0.1235], ["C", "2i", 0.258, 0.2438, 0.3932], ["C", "2i", 0.31, 0.6888, 0.5876], ["C", "2i", 0.3356, 0.2206, 0.4846], ["C", "2i", 0.3589, 0.7604, 0.4103], ["C", "2i", 0.3874, 0.6624, 0.6769], ["C", "2i", 0.3958, 0.3041, 0.3135], ["C", "2i", 0.4455, 0.7454, 0.5061], ["O", "2i", 0.0555, 0.3234, 0.7559], ["O", "2i", 0.0641, 0.6742, 0.7675], ["O", "2i", 0.131, 0.3399, 0.0176], ["O", "2i", 0.1486, 0.0533, 0.8613], ["O", "2i", 0.1559, 0.7301, 0.4119], ["O", "2i", 0.2023, 0.1687, 0.561], ["O", "2i", 0.2855, 0.0162, 0.0604], ["O", "2i", 0.3307, 0.6124, 0.8641], ["O", "2i", 0.3804, 0.7096, 0.1335], ["O", "2i", 0.468, 0.7965, 0.3344], ["S", "2i", 0.1986, 0.5657, 0.7734]], "relaxed_in": "r²SCAN+U+rVV10 (U = 2.3 eV on Co)", "starting_structure": "a measured one from the Crystallography Open Database"}, "ground_state": {"method": "r²SCAN+U+rVV10", "program": "dft", "energy_above_hull_meV_per_atom": 102, "magnetic_order": "ferromagnetic", "kind_of_order_is_decided_in_this_method": false}, "notes_on_the_results": {"notes": ["Every transition is moved up by 0.88 eV, which makes the least direct gap 3.80 eV, as in HSE06. The band gap in HSE06 is 3.59 eV, and without phonons nothing is absorbed between the two.", "The transition across r²SCAN+U+rVV10's least direct gap, at the zone-boundary point k = (0.5, −0.5, 0.5), is forbidden or nearly so: its Kane energy 2|p|²/m is under 0.01 eV. The first transition at that point whose mean Kane energy is 1 eV or more lies 0.42 eV higher.", "Some polarisation reaches 1 per μm at 3.85 eV, and each has done so by 4.81 eV. But they don't all reach it at once until 5.28 eV.", "Up to 11 eV, the mean ε₂, smoothed by 0.1 eV, has peaks of 1.1 at 4.5 eV, 2.8 at 5.1 eV, 2.8 at 5.7 eV and 2.3 at 6.5 eV.", "The remaining notes are on the crystal's structure and ground state.", "Its volume ends 6% smaller than in the measured structure from which it began. The calculation leaves out thermal and zero-point expansion.", "The magnetic order is undecided, since the lowest states are too close to rank with confidence."]}, "run_times": {"this_property": ["HSE06 single point with band energies (63 atoms, 18 k-points, bands at 6 k-points, spin-polarised): 2.4 min on 32 vCPUs (Intel Xeon).", "r²SCAN+U+rVV10 single point with independent-particle optics (63 atoms, 96 k-points, 266 bands, k·p interpolation between the k-points, spin-polarised): 9.2 min on 16 vCPUs (Intel Xeon).", "r²SCAN+U+rVV10 single point with independent-particle optics (63 atoms, 96 k-points, 1 k-point for the optics, 91 empty bands, spin-polarised): 3.3 min on 16 vCPUs (AMD EPYC).", "Together these used 4.6 vCPU-hours."]}}